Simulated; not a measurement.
{"material": "amorphous Sb₅₉Se₃₁Te₁₀", "family": "selector and phase-change alloys", "design": {"base": "Sb", "second": "Se", "second_percent": 31, "third": "Te", "third_percent": 10, "fourth": null, "fourth_percent": 0}, "nominal_atomic_percent": {"Sb": 59.0, "Se": 31.0, "Te": 10.0}, "method": "One cell of this glass, which learned potentials quenched from the melt and DFT then relaxed. One cell's values scatter about the glass's. The melts were cooled under a load, which was chosen to bring six trial glasses near their measured densities. So fast a quench leaves more disorder than a real glass has, and the composition may really crystallise or unmix. The cells were relaxed in r²SCAN+rVV10 at one k-point, without spin, first by VASP and then more tightly by our DFT code, which moved this cell's atoms by up to 0.07 Å. The density, the neighbours, the spectrum and HSE06's levels are our DFT code's, of the cells as it left them. The moduli, the formation energy and any dielectric constant are VASP's, of the cells as VASP had left them. A cell counts as relaxed if no force is over 0.15 eV/Å. A learned potential proposes how the ions follow a strain or a field, and directions in which it slides are pinned. That can leave one cell's modulus a fifth too high. The moduli are Voigt's averages, an upper bound. Neighbours are counted within 0.4 Å of the sum of their covalent radii but not across four-membered rings, and their means are over the atoms. The mean bond length averages each kind of bond's median. The formation energy is from the elements' crystals and molecules, whose runs had their own cutoff and k-meshes, with no correction. The electrons' responses are plain r²SCAN's. The spectrum is our DFT code's, of independent electrons on a 2×2×2 mesh, with the empty bands raised by HSE06's shift. Tauc's line is fitted where α is 100,000 to 400,000 per cm. The index is at 1550 nm, from that spectrum alone. The index leaves out the defects' absorption, below the Tauc gap or under 0.25 eV in r²SCAN. A nearly gapless cell's index can be a fifth from the others'. In plain r²SCAN this cell's gap is 0.34 eV at Γ, but 0.19 eV on the spectrum's mesh, so a gap at Γ overstates its band gap.", "check_against_measurements": {"summary": "Against measurements on chalcogenide films and glasses, this method's mean error, and its root-mean-square error in a change, were: density 3% low and 4% (32 cases, and 1 with no value); Young's modulus 14% low and 20% (32 cases); index 7% high and 11% (18 cases); dielectric constant κ 4% high and 24% (8 cases, and 2 with no value); Tauc gap 22% low and 29% (27 cases). Over amorphous materials of all sorts, they were 1% high and 2% for 50 bond lengths, and 1% high and 13% for 53 coordination numbers. Between like materials the Tauc gap did no better than predicting no change. There were too few cases to judge dielectric constant κ. No formation energy or thermal conductivity was compared. The check didn't have our DFT code's relaxation, spectra and levels, so the errors with those are untested.", "properties": {"density": {"bar": "met", "least_change_taken_as_resolved": "10%"}, "Young's modulus": {"bar": "missed, with an error in a change of 20%, against a bar of 13% and 44% for predicting no change", "least_change_taken_as_resolved": "22%"}, "refractive index": {"bar": "missed, with an error in a change of 11%, against a bar of 3.5% and 22% for predicting no change", "least_change_taken_as_resolved": "13%"}, "mean bond length": {"bar": "missed, with an error in a change of 2.7% among films, against a bar of 2% and 22% for predicting no change", "least_change_taken_as_resolved": "4%"}, "mean coordination number": {"bar": "missed, with an error in a change of 13% (15% among films), against a bar of 10% and 69% for predicting no change", "least_change_taken_as_resolved": "17%"}}, "failed": {"Tauc gap, between like materials": "an error in a change of 29%, against a bar of 9% and 24% for predicting no change"}}, "atoms_in_the_cell": {"Sb": 58, "Se": 31, "Te": 10}, "density_g_per_cm3": 5.731, "youngs_modulus_gpa": null, "mean_coordination": 2.768, "mean_bond_length_angstrom": 2.778, "formation_energy_ev_per_atom": -0.045, "refractive_index": null, "tauc_gap_ev": 0.352, "bulk_modulus_gpa": null, "shear_modulus_gpa": null, "hse06_gap_between_levels_at_gamma_ev": 0.491, "failures": ["It gave no response to a field. As VASP had left it, its gap in r²SCAN is under 0.25 eV on the spectrum's finer mesh, which is too narrow for a finite field, and its response is left out."], "structure_from_the_learned_potential": {"cubic_cell_side_angstrom": 14.425, "positions_angstrom": {"Sb": [[0.547, 7.343, 0.116], [6.431, 10.939, 8.086], [13.894, 0.806, 7.401], [7.658, 13.454, 2.103], [0.137, 11.632, 8.739], [6.062, 7.372, 5.282], [12.924, 2.228, 12.945], [3.691, 13.118, 14.265], [3.248, 5.446, 9.888], [0.394, 3.512, 11.191], [2.544, 12.775, 3.251], [8.626, 12.816, 8.205], [13.025, 5.804, 11.097], [1.163, 5.139, 7.831], [3.972, 8.943, 4.081], [5.897, 11.019, 2.928], [5.273, 0.419, 12.611], [11.338, 7.923, 4.925], [10.559, 6.867, 7.554], [4.841, 0.377, 7.502], [3.747, 5.719, 12.709], [8.021, 8.655, 6.875], [13.451, 7.47, 8.25], [9.425, 10.135, 4.853], [4.778, 4.881, 6.237], [8.576, 4.496, 4.532], [4.77, 3.047, 9.579], [9.39, 12.912, 12.916], [8.596, 8.784, 13.045], [12.768, 4.435, 3.013], [5.485, 12.424, 5.871], [8.195, 9.404, 2.337], [1.678, 2.567, 4.638], [11.033, 10.412, 10.716], [0.016, 10.224, 0.112], [11.18, 1.673, 10.677], [2.94, 1.419, 11.215], [10.313, 0.954, 5.277], [2.296, 5.342, 1.904], [7.156, 6.675, 2.697], [4.725, 7.726, 8.869], [5.849, 2.313, 0.419], [13.254, 0.185, 2.246], [10.342, 4.212, 14.128], [13.14, 10.224, 2.726], [8.72, 1.781, 0.305], [8.328, 3.177, 8.216], [5.489, 12.473, 10.55], [12.419, 11.623, 6.755], [10.448, 4.396, 11.227], [4.59, 10.149, 0.453], [1.049, 7.076, 3.981], [10.73, 11.309, 1.561], [3.938, 10.191, 11.657], [7.612, 5.789, 10.982], [14.219, 12.582, 4.0], [0.122, 14.256, 12.912], [10.6, 4.099, 6.585]], "Se": [[3.302, 13.621, 9.412], [11.465, 14.256, 7.544], [1.891, 7.521, 12.269], [10.579, 10.277, 8.108], [9.356, 2.589, 3.008], [8.372, 13.592, 5.611], [0.399, 3.449, 1.79], [10.026, 6.378, 3.222], [2.214, 10.171, 1.651], [5.531, 0.48, 2.269], [7.245, 5.575, 8.355], [8.282, 11.496, 11.04], [5.891, 7.884, 11.274], [2.119, 11.975, 12.428], [2.646, 6.804, 6.415], [12.599, 13.244, 0.053], [14.057, 5.209, 5.225], [2.331, 3.552, 13.218], [2.692, 0.227, 5.165], [2.349, 2.83, 7.206], [11.011, 13.764, 3.342], [8.715, 0.859, 12.102], [13.206, 6.942, 2.363], [12.773, 6.3, 13.596], [7.167, 12.4, 14.186], [6.268, 3.626, 11.683], [9.877, 8.027, 10.87], [6.959, 0.275, 9.113], [13.463, 1.745, 5.021], [1.938, 0.115, 1.088], [2.913, 9.55, 9.309]], "Te": [[3.013, 11.014, 5.864], [13.776, 9.4, 10.368], [4.722, 7.362, 1.176], [13.148, 13.43, 10.512], [14.155, 9.275, 6.213], [11.221, 9.472, 13.925], [4.353, 3.973, 3.573], [8.144, 6.095, 14.105], [12.966, 3.145, 8.74], [6.701, 2.498, 5.969]]}}, "structure_relaxed_by_dft": {"cubic_cell_side_angstrom": 14.62, "positions_angstrom": {"Sb": [[0.669, 7.387, 0.023], [6.613, 11.231, 8.104], [14.164, 0.963, 7.517], [7.705, 13.448, 2.085], [0.033, 11.652, 8.915], [5.83, 7.599, 5.494], [13.075, 2.164, 13.092], [3.738, 13.346, 14.401], [3.291, 5.432, 9.956], [0.206, 3.443, 11.208], [2.59, 13.199, 3.174], [8.741, 13.189, 8.304], [13.172, 5.818, 11.355], [1.128, 5.123, 7.95], [3.759, 9.167, 4.19], [5.99, 11.107, 2.964], [5.415, 0.459, 12.822], [11.462, 8.074, 4.816], [10.603, 7.089, 7.449], [4.876, 0.307, 7.662], [3.606, 5.702, 12.779], [7.98, 8.876, 6.89], [13.514, 7.522, 8.171], [9.514, 10.205, 4.585], [4.912, 4.911, 6.466], [8.77, 4.812, 4.438], [4.838, 3.06, 9.768], [9.586, 13.141, 13.121], [8.83, 8.823, 13.427], [13.067, 4.639, 2.991], [5.561, 12.669, 5.907], [8.081, 9.198, 2.34], [1.618, 2.736, 4.772], [11.074, 10.545, 10.895], [0.148, 10.312, 0.053], [11.24, 1.653, 10.93], [3.051, 1.53, 11.528], [10.549, 0.929, 5.393], [2.474, 5.488, 2.119], [6.676, 6.725, 2.914], [4.81, 7.781, 9.111], [6.012, 2.257, 0.456], [13.403, 0.142, 2.244], [10.384, 4.282, 14.396], [13.603, 10.374, 2.741], [8.908, 1.829, 0.403], [8.594, 3.29, 8.174], [5.5, 12.447, 10.704], [12.531, 11.757, 6.883], [10.556, 4.418, 11.515], [4.688, 10.409, 0.436], [1.128, 7.207, 4.209], [11.002, 11.322, 1.949], [3.86, 10.228, 11.771], [7.713, 5.868, 11.161], [14.519, 12.781, 3.991], [0.058, 14.359, 13.045], [10.751, 4.338, 6.488]], "Se": [[3.476, 13.549, 9.456], [11.719, 14.47, 7.604], [1.662, 7.362, 12.168], [10.677, 10.502, 8.231], [9.485, 2.753, 3.048], [8.529, 13.877, 5.754], [0.705, 3.51, 2.025], [10.43, 6.402, 3.104], [2.3, 10.458, 1.585], [5.68, 0.442, 2.305], [7.527, 5.658, 8.503], [8.579, 11.704, 11.207], [5.878, 7.997, 11.507], [2.181, 12.301, 12.528], [2.638, 6.78, 6.539], [12.884, 13.303, 0.128], [14.191, 5.268, 5.329], [2.304, 3.442, 13.327], [2.783, 0.399, 5.078], [2.227, 2.784, 7.454], [11.138, 13.996, 3.328], [8.898, 0.917, 12.313], [13.606, 7.086, 2.339], [13.103, 6.176, 13.897], [7.344, 12.558, 14.304], [6.246, 3.79, 11.873], [10.047, 8.12, 11.178], [6.978, 0.332, 9.232], [13.683, 1.803, 5.131], [2.04, 0.233, 1.055], [2.933, 9.547, 9.391]], "Te": [[3.058, 11.262, 5.953], [13.84, 9.336, 10.335], [4.819, 7.582, 0.883], [13.252, 13.475, 10.703], [14.404, 9.416, 6.339], [11.376, 9.59, 14.304], [4.418, 4.095, 3.758], [8.204, 6.142, 14.378], [12.983, 3.187, 8.839], [6.848, 2.699, 6.024]]}}, "structure_as_vasp_had_left_it": {"cubic_cell_side_angstrom": 14.614, "positions_angstrom": {"Sb": [[0.65, 7.393, 0.032], [6.621, 11.206, 8.139], [14.175, 0.975, 7.502], [7.694, 13.486, 2.109], [0.051, 11.658, 8.906], [5.846, 7.589, 5.485], [13.069, 2.179, 13.101], [3.732, 13.35, 14.409], [3.264, 5.433, 9.952], [0.222, 3.453, 11.213], [2.595, 13.164, 3.195], [8.757, 13.166, 8.351], [13.16, 5.827, 11.336], [1.111, 5.15, 7.906], [3.772, 9.165, 4.182], [5.991, 11.112, 2.976], [5.423, 0.458, 12.815], [11.456, 8.053, 4.823], [10.578, 7.067, 7.466], [4.882, 0.309, 7.666], [3.642, 5.694, 12.78], [8.007, 8.863, 6.884], [13.505, 7.521, 8.179], [9.518, 10.204, 4.579], [4.896, 4.91, 6.452], [8.743, 4.791, 4.441], [4.833, 3.063, 9.74], [9.601, 13.131, 13.146], [8.812, 8.842, 13.389], [13.038, 4.624, 2.983], [5.594, 12.652, 5.923], [8.083, 9.194, 2.327], [1.628, 2.717, 4.732], [11.09, 10.547, 10.892], [0.137, 10.332, 0.048], [11.245, 1.643, 10.923], [3.049, 1.517, 11.507], [10.563, 0.916, 5.406], [2.448, 5.497, 2.063], [6.676, 6.707, 2.894], [4.805, 7.771, 9.102], [6.003, 2.28, 0.451], [13.414, 0.142, 2.246], [10.389, 4.281, 14.395], [13.572, 10.366, 2.735], [8.904, 1.825, 0.417], [8.574, 3.254, 8.172], [5.506, 12.439, 10.729], [12.535, 11.759, 6.867], [10.545, 4.412, 11.507], [4.686, 10.426, 0.433], [1.119, 7.216, 4.173], [10.974, 11.34, 1.933], [3.853, 10.209, 11.782], [7.718, 5.867, 11.148], [14.507, 12.762, 4.006], [0.094, 14.377, 13.045], [10.739, 4.307, 6.486]], "Se": [[3.48, 13.536, 9.466], [11.728, 14.461, 7.615], [1.682, 7.358, 12.191], [10.677, 10.503, 8.222], [9.473, 2.732, 3.051], [8.55, 13.833, 5.794], [0.67, 3.517, 1.979], [10.396, 6.392, 3.107], [2.292, 10.449, 1.588], [5.645, 0.462, 2.3], [7.518, 5.639, 8.482], [8.573, 11.675, 11.245], [5.871, 8.007, 11.506], [2.164, 12.295, 12.545], [2.652, 6.802, 6.51], [12.918, 13.288, 0.121], [14.214, 5.26, 5.306], [2.318, 3.436, 13.315], [2.743, 0.361, 5.123], [2.226, 2.804, 7.407], [11.131, 13.988, 3.308], [8.908, 0.905, 12.302], [13.566, 7.087, 2.347], [13.075, 6.193, 13.881], [7.341, 12.572, 14.322], [6.243, 3.785, 11.853], [10.047, 8.12, 11.153], [6.975, 0.326, 9.255], [13.651, 1.811, 5.118], [2.025, 0.237, 1.074], [2.93, 9.545, 9.387]], "Te": [[3.068, 11.265, 5.955], [13.855, 9.34, 10.34], [4.793, 7.586, 0.885], [13.264, 13.473, 10.704], [14.399, 9.404, 6.326], [11.367, 9.612, 14.268], [4.395, 4.092, 3.737], [8.2, 6.15, 14.355], [12.987, 3.202, 8.832], [6.826, 2.667, 6.014]]}}, "electronic_dielectric_constant": null, "notes_on_the_results": {"why_null": "Values of refractive_index that aren't known to be sound are left out. Values of youngs_modulus_gpa, bulk_modulus_gpa and shear_modulus_gpa that aren't known to be sound are left out."}, "run_times": ["melt and quench on a learned NEP in LAMMPS, and an anneal on PET-MAD-S 1.6, 6 runs (99 to 101 atoms): 708 to 2,046 s each on 4 vCPUs (AMD EPYC, Intel Xeon).", "r²SCAN+rVV10 relaxation in our DFT code, 5 runs (99 to 101 atoms): 107 to 373 s each on 8 vCPUs (AMD EPYC, Intel Xeon).", "r²SCAN optical spectrum and HSE06 levels in our DFT code, 5 runs (99 to 101 atoms): 134 to 262 s each on 16 vCPUs (AMD EPYC, Intel Xeon)."]}